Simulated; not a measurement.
{"material": "amorphous Al₆₀La₃₄Ta₆ oxide", "family": "amorphous high-κ oxides", "design": {"base": "Al", "second": "Ta", "second_percent": 6, "third": "La", "third_percent": 34, "fourth": null, "fourth_percent": 0, "nitrogen": 0}, "nominal_atomic_percent": {"Al": 23.44, "La": 13.28, "O": 60.94, "Ta": 2.34}, "method": "One cell of this glass, which learned potentials quenched from the melt and DFT then relaxed. One cell's values scatter about the glass's. Springs kept the hot anions from pairing. So fast a quench leaves more disorder than a real glass has, and the composition may really crystallise or unmix. VASP then calculated the cells in r²SCAN+rVV10 at one k-point, without spin. A cell counts as relaxed if no force is over 0.15 eV/Å. A learned potential proposes how the ions follow a strain or a field, and directions in which it slides are pinned. That can leave one cell's modulus a fifth too high. The moduli are Voigt's averages, an upper bound. Neighbours are counted within 1.32 times the cation's usual distance to its three nearest anions, and their means are over the cations. The mean bond length averages each kind of bond's median. The formation energy is from the elements' crystals and molecules, whose runs had their own cutoff and k-meshes, with no correction. The electrons' responses are plain r²SCAN's. The spectrum is of independent electrons on a finer mesh, with the empty bands raised by HSE06's shift. Tauc's line is fitted where α is 30,000 to 200,000 per cm, and no gap is given where it ends well below the cells' lowest transitions. The index is at 633 nm, from ε∞ in a finite field, with that spectrum's dispersion.", "check_against_measurements": {"summary": "Against measurements on dense films and bulk glasses of oxides and oxynitrides, this method's mean error, and its root-mean-square error in a change, were: density 1% low and 5% (45 cases); Young's modulus 18% low and 21% (29 cases); index 1% high and 3% (34 cases); dielectric constant κ 3% low and 37% (76 cases); Tauc gap 13% low and 23% (31 cases, and 1 with no value). Over amorphous materials of all sorts, they were 1% high and 2% for 50 bond lengths, and 1% high and 13% for 53 coordination numbers. No formation energy or thermal conductivity was compared.", "properties": {"density": {"bar": "met", "least_change_taken_as_resolved": "12%"}, "Young's modulus": {"bar": "missed, with an error in a change of 21% (23% among films), against a bar of 11% and 64% for predicting no change", "least_change_taken_as_resolved": "26%"}, "refractive index": {"bar": "missed, with an error in a change of 4.1% among films, against a bar of 3.5% and 19% for predicting no change", "least_change_taken_as_resolved": "7%"}, "dielectric constant κ": {"bar": "missed, with an error in a change of 37% (45% among films), against a bar of 15% and 90% for predicting no change", "least_change_taken_as_resolved": "57%"}, "Tauc gap": {"bar": "missed, with an error in a change of 23%, against a bar of 9% and 39% for predicting no change", "least_change_taken_as_resolved": "26%"}, "mean bond length": {"bar": "missed, with an error in a change of 2.7% among films, against a bar of 2% and 22% for predicting no change", "least_change_taken_as_resolved": "4%"}, "mean coordination number": {"bar": "missed, with an error in a change of 13% (15% among films), against a bar of 10% and 69% for predicting no change", "least_change_taken_as_resolved": "17%"}}}, "known_limit": "In the comparison with measurements, five of nine films with much La or Zr had a calculated κ of 1.6 to 1.8 times the measured one, though two of LaLuO₃ had a third too little. So a rise in κ that comes from adding either may not be real.", "atoms_in_the_cell": {"Al": 24, "La": 13, "O": 63, "Ta": 3}, "density_g_per_cm3": 4.784, "youngs_modulus_gpa": 99.745, "mean_coordination": 5.2, "mean_bond_length_angstrom": 2.092, "formation_energy_ev_per_atom": -3.392, "bulk_modulus_gpa": 89.828, "shear_modulus_gpa": 37.928, "failures": [], "structure_from_the_learned_potential": {"cubic_cell_side_angstrom": 11.147, "positions_angstrom": {"Al": [[0.817, 0.455, 0.909], [8.201, 1.596, 9.672], [2.752, 10.172, 6.989], [5.303, 8.768, 3.456], [1.069, 6.704, 1.528], [7.375, 0.02, 3.687], [8.576, 4.631, 9.779], [4.549, 8.951, 9.051], [3.716, 10.087, 0.925], [9.542, 6.975, 0.211], [6.279, 5.789, 4.151], [10.162, 1.119, 2.779], [7.59, 5.232, 1.482], [7.586, 2.79, 7.226], [3.162, 6.595, 10.382], [3.471, 3.73, 9.009], [6.222, 5.71, 8.817], [4.856, 1.603, 1.978], [5.101, 4.241, 6.345], [5.895, 3.483, 10.843], [2.121, 1.28, 9.213], [5.127, 0.836, 10.121], [7.474, 8.783, 4.889], [2.704, 8.734, 3.544]], "La": [[1.011, 9.048, 9.86], [3.476, 4.378, 2.727], [8.487, 6.083, 6.797], [7.632, 2.972, 3.852], [1.199, 3.95, 6.662], [3.892, 7.086, 6.577], [5.667, 0.245, 6.608], [8.423, 10.064, 0.906], [8.663, 9.437, 8.565], [0.435, 3.663, 10.733], [1.908, 1.172, 4.321], [10.843, 4.605, 3.376], [10.784, 9.03, 3.464]], "O": [[1.278, 4.943, 1.625], [1.711, 3.769, 4.304], [2.983, 7.809, 9.01], [8.438, 0.861, 2.432], [5.851, 5.698, 7.08], [7.904, 0.811, 5.183], [10.613, 10.706, 1.631], [7.482, 1.272, 8.06], [1.718, 8.809, 6.528], [3.386, 0.367, 6.049], [5.151, 4.366, 9.501], [10.723, 8.212, 8.113], [3.451, 2.08, 2.882], [9.326, 2.959, 9.899], [3.822, 1.92, 9.524], [3.917, 9.576, 2.562], [10.495, 7.029, 1.735], [6.052, 1.134, 3.139], [4.386, 9.016, 10.876], [7.072, 9.021, 10.419], [4.978, 3.145, 1.118], [7.308, 4.453, 11.083], [3.618, 4.05, 7.244], [2.587, 4.972, 9.948], [5.299, 10.674, 9.006], [4.78, 5.037, 4.785], [6.496, 7.502, 4.191], [10.769, 5.637, 7.283], [1.637, 10.004, 3.969], [2.023, 10.348, 0.67], [0.476, 1.845, 1.969], [9.107, 2.888, 6.379], [8.844, 0.08, 10.183], [4.314, 9.286, 7.257], [8.876, 4.392, 2.259], [0.941, 1.235, 10.509], [4.648, 0.416, 0.654], [6.221, 5.129, 2.553], [1.862, 6.189, 6.125], [9.979, 5.447, 10.586], [9.853, 8.559, 10.675], [5.465, 7.33, 9.243], [1.742, 7.291, 0.069], [6.14, 9.991, 4.544], [1.708, 2.924, 8.717], [10.554, 0.175, 4.28], [7.91, 6.314, 9.142], [10.367, 7.401, 5.219], [9.938, 2.552, 3.92], [8.401, 9.569, 3.603], [2.17, 10.814, 8.534], [7.676, 5.081, 4.919], [6.546, 1.871, 10.426], [6.138, 8.718, 1.829], [3.997, 8.028, 4.463], [1.682, 7.46, 2.959], [0.522, 1.738, 6.19], [7.581, 4.14, 8.312], [6.116, 2.821, 6.218], [7.805, 6.876, 0.81], [4.547, 6.48, 0.411], [7.84, 8.455, 6.527], [9.798, 10.985, 7.124]], "Ta": [[6.011, 7.781, 0.201], [9.887, 1.142, 5.856], [0.411, 7.335, 6.645]]}}, "structure_relaxed_by_dft": {"cubic_cell_side_angstrom": 11.16, "positions_angstrom": {"Al": [[0.817, 0.43, 0.911], [8.18, 1.609, 9.685], [2.738, 10.189, 6.995], [5.318, 8.782, 3.445], [1.065, 6.706, 1.539], [7.383, 0.021, 3.688], [8.575, 4.642, 9.794], [4.573, 8.974, 9.068], [3.716, 10.095, 0.913], [9.56, 6.997, 0.207], [6.309, 5.79, 4.156], [10.178, 1.122, 2.789], [7.624, 5.243, 1.479], [7.592, 2.804, 7.229], [3.168, 6.59, 10.387], [3.471, 3.719, 9.036], [6.225, 5.707, 8.823], [4.847, 1.615, 1.991], [5.102, 4.239, 6.349], [5.882, 3.507, 10.879], [2.107, 1.272, 9.241], [5.129, 0.845, 10.142], [7.485, 8.794, 4.886], [2.715, 8.737, 3.532]], "La": [[1.021, 9.023, 9.864], [3.424, 4.377, 2.774], [8.512, 6.107, 6.817], [7.647, 2.969, 3.833], [1.221, 3.937, 6.702], [3.953, 7.123, 6.587], [5.651, 0.277, 6.602], [8.423, 10.09, 0.895], [8.688, 9.443, 8.582], [0.407, 3.65, 10.787], [1.878, 1.17, 4.321], [10.801, 4.691, 3.464], [10.8, 9.045, 3.455]], "O": [[1.23, 4.943, 1.662], [1.682, 3.811, 4.336], [2.989, 7.828, 9.031], [8.453, 0.867, 2.437], [5.853, 5.694, 7.083], [7.915, 0.814, 5.181], [10.615, 10.707, 1.629], [7.461, 1.291, 8.072], [1.697, 8.845, 6.488], [3.373, 0.369, 6.05], [5.152, 4.369, 9.517], [10.734, 8.152, 8.103], [3.465, 2.089, 2.938], [9.314, 2.966, 9.924], [3.81, 1.913, 9.551], [3.931, 9.56, 2.539], [10.51, 7.079, 1.732], [6.066, 1.138, 3.131], [4.417, 9.032, 10.891], [7.089, 9.009, 10.405], [4.949, 3.16, 1.131], [7.305, 4.473, 11.098], [3.636, 4.006, 7.265], [2.593, 4.967, 9.974], [5.313, 10.697, 9.021], [4.8, 5.038, 4.786], [6.503, 7.511, 4.19], [10.764, 5.602, 7.169], [1.646, 10.027, 3.894], [2.023, 10.343, 0.631], [0.51, 1.801, 2.001], [9.113, 2.887, 6.387], [8.824, 0.088, 10.188], [4.304, 9.32, 7.275], [8.932, 4.405, 2.231], [0.923, 1.238, 10.536], [4.635, 0.425, 0.663], [6.273, 5.111, 2.564], [1.928, 6.195, 6.264], [9.984, 5.461, 10.598], [9.872, 8.58, 10.673], [5.474, 7.34, 9.231], [1.767, 7.291, 0.088], [6.149, 10.005, 4.544], [1.7, 2.921, 8.757], [10.566, 0.178, 4.291], [7.913, 6.329, 9.151], [10.439, 7.365, 5.149], [9.947, 2.557, 3.93], [8.416, 9.586, 3.602], [2.149, 10.825, 8.544], [7.73, 5.101, 4.918], [6.537, 1.894, 10.454], [6.177, 8.733, 1.827], [4.011, 8.041, 4.46], [1.698, 7.443, 2.975], [0.518, 1.74, 6.202], [7.585, 4.154, 8.318], [6.133, 2.83, 6.201], [7.836, 6.889, 0.819], [4.574, 6.485, 0.387], [7.859, 8.475, 6.531], [9.793, 11.001, 7.145]], "Ta": [[6.025, 7.787, 0.196], [9.888, 1.147, 5.869], [0.439, 7.336, 6.619]]}}, "run_times": ["melt and quench on the learned potential PET-MAD-S 1.6 (with VASP's single points, to correct its pressure), 6 runs (97 to 103 atoms): 4,574 to 7,200 s each on 4 vCPUs (AMD EPYC).", "r²SCAN+rVV10 relaxation in VASP, 6 runs (97 to 103 atoms): 240 to 1,425 s each on 16 vCPUs (AMD EPYC, Intel Xeon).", "r²SCAN response to a field in VASP, 4 runs (97 to 98 atoms): 1,401 to 4,226 s each on 16 vCPUs (AMD EPYC, Intel Xeon).", "r²SCAN+rVV10 force constants in VASP, 4 runs (97 to 98 atoms): 694 to 1,811 s each on 16 vCPUs (AMD EPYC).", "r²SCAN+rVV10 elastic constants in VASP, 6 runs (97 to 103 atoms): 950 to 2,635 s each on 16 vCPUs (AMD EPYC, Intel Xeon).", "HSE06 levels in VASP, 4 runs (97 to 98 atoms): 152 to 279 s each on 16 vCPUs (AMD EPYC, Intel Xeon).", "r²SCAN optical spectrum in VASP, 4 runs (97 to 98 atoms): 542 to 1,308 s each on 16 vCPUs (AMD EPYC, Intel Xeon)."]}